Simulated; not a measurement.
{"formula": "C12H14N4S2", "space_group": "P-1", "property": "Bader charges", "method": {"name": "r²SCAN+rVV10, with Bader's analysis of the density", "program": "our DFT code", "known_error": "In our tests on over 100 crystals, our DFT code's and VASP's mean charges of an element differed by 0.01 e in the median, and by about 0.3 e at most, in perchlorates, where our DFT code's match a calculation with all the electrons."}, "notes": ["Sites are numbered by element in the order of the structure's list, and are given only where an element's atoms differ by 0.05 e or more.", "A Bader charge is not an oxidation state: in a salt it's usually smaller, and in an alloy it also counts how the atoms share the space.", "Our own script averages the atoms' charges, and gives any maximum of the density on a bond between two like atoms of a non-metal or metalloid to those atoms.", "The remaining notes are on the crystal's structure and ground state.", "In a crystal of molecules, the gap in r²SCAN+rVV10 was typically 35 to 45% narrower than by G₀W₀ in our tests."], "structure": {"cell": {"a": 5.301, "b": 7.508, "c": 8.177, "alpha": 85.84, "beta": 85.04, "gamma": 78.4}, "sites": [["C", "2i", 0.011, 0.2853, 0.1635], ["C", "2i", 0.014, 0.7763, 0.1501], ["C", "2i", 0.202, 0.1499, 0.934], ["C", "2i", 0.2191, 0.6705, 0.062], ["C", "2i", 0.3299, 0.2396, 0.4231], ["C", "2i", 0.3662, 0.0371, 0.4703], ["H", "2i", 0.0248, 0.7991, 0.2781], ["H", "2i", 0.2189, 0.0103, 0.566], ["H", "2i", 0.3692, 0.0618, 0.8759], ["H", "2i", 0.3377, 0.965, 0.3638], ["H", "2i", 0.3586, 0.3159, 0.5267], ["H", "2i", 0.3964, 0.607, 0.1181], ["H", "2i", 0.4647, 0.2682, 0.3204], ["N", "2i", 0.2092, 0.639, 0.9049], ["N", "2i", 0.2174, 0.18, 0.0919], ["S", "2i", 0.0077, 0.3423, 0.368]], "relaxed_in": "r²SCAN+rVV10", "starting_structure": "a measured one from the Crystallography Open Database"}, "values": {"mean_charges_e": {"C": 0.34, "H": 0.06, "N": -1.28, "S": 0.1}, "charges_of_unlike_sites_e": {"C1": 1.02, "C2": -0.02, "C3": 0.54, "C4": 0.57, "C5": -0.1, "C6": 0.03, "H1": 0.07, "H2": 0.0, "H3": 0.09, "H4": 0.01, "H5": 0.05, "H6": 0.11, "H7": 0.09}, "mean_basin_volumes_Å3": {"C": 9.1, "H": 6.4, "N": 15.5, "S": 24.9}}, "ground_state": {"method": "r²SCAN+rVV10", "program": "our DFT code", "energy_above_hull_meV_per_atom": 216, "magnetic_order": "none"}, "notes_on_the_results": {"notes": ["The basins leave out 2% of the cell, where the density is under 0.001 electrons per bohr³.", "The remaining notes are on the crystal's structure and ground state.", "Its volume ends 7% smaller than in the measured structure from which it began. The calculation leaves out thermal and zero-point expansion."]}, "run_times": {"this_property": ["Our DFT code, r²SCAN+rVV10 single point with Bader charges (32 atoms, 126 k-points): 18 s on 16 vCPUs (AMD EPYC)."]}}